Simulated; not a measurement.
{"formula": "CuAmSe2", "space_group": "P3m1", "property": "orbital make-up of the electronic states", "method": {"name": "r²SCAN, with Löwdin's projections of the states", "program": "our DFT code", "known_error": "In our tests on 61 crystals, our DFT code and VASP agreed within 0.05 eV on a centre and 1 point on a share nine times in ten, but another choice of orbitals often changes a share by 10 to 60% of itself, and typically moves a centre by 0.1 eV, or by 0.3 for an early metal's d and 0.7 for a metal's p."}, "notes": ["Our DFT code projects the states on free atoms' orbitals, made orthogonal by Löwdin's method, and our own script averages over energy, so counts and shares are approximate.", "A shell's centre is the mean energy of the middle 80% of its filled states, over all its element's atoms, and its marks are the means around their 10% and 90% points. Its count includes its share of the bonds, so a formally empty shell has one too.", "Energies are from the Fermi level, and states are counted down to −12 eV, or −17 for Am 6d and Se 4p. A shell may have gaps between its marks, so its centre is a mean and needn't be a level. Weight in a distant band can pull a mark far out, and the centre too.", "In reality the 5f states of Am are much changed by spin–orbit coupling and by correlation, which are left out, so their figures are only a rough guide.", "Densities of states are of both spins, and are converged to about 5%, except beside narrow peaks and in dips. Those at the Fermi level are averaged over about 0.1 eV, so beside a steep edge they take in its tail.", "The rest of the states lies in shells that aren't named, such as most elements' outer s, or in no orbital, as between the atoms. Most metals' empty p shells aren't projected on, so their neighbours' counts and shares take in part of that weight.", "The d shell of Am is wide enough to take in part of the neighbours' states, so its weight in the filled states and at the Fermi level can be too high.", "These states are calculated without spin–orbit coupling, which would split Se 4p.", "The remaining notes are on the crystal's structure and ground state.", "Nearly all the compounds of Am from which the hull is built are copies of like elements' compounds, so a missing competing phase is likelier than usual.", "A partly filled 5f shell has several states in r²SCAN, and a calculation can end in one that is up to 0.1 eV per atom above the lowest, with another gap and another ranking of the magnetic orders. In our tests against measurement, r²SCAN bound trivalent americium too weakly, by about 0.8 eV for each Am atom, and tetravalent by 0.4. So it can make americium divalent where it really isn't.", "The ground state's moments on americium are the spins alone, without the orbital moments that spin–orbit coupling brings. In trivalent americium, the usual kind, the orbital moment cancels the spin, so americium may really have no moment.", "r²SCAN puts the filled 5f levels of americium too high and the empty ones too low, which can close a gap, and then makes its magnetic order unreliable.", "r²SCAN can give a metal moments that are too large, or that the real one lacks, and can choose the wrong order."], "values": {"filled_shells": {"Cu 3d": {"electrons_per_atom": 9.7, "centre_eV": -2.16, "lower_mark_eV": -3.7, "upper_mark_eV": -1.1}, "Am 6d": {"electrons_per_atom": 2.0, "centre_eV": null, "lower_mark_eV": null, "upper_mark_eV": -1.1}, "Am 5f": {"electrons_per_atom": 6.5, "centre_eV": -0.67, "lower_mark_eV": -1.5, "upper_mark_eV": -0.3}, "Se 4p": {"electrons_per_atom": 4.5, "centre_eV": -2.97, "lower_mark_eV": -4.8, "upper_mark_eV": -1.0}}, "states_at_the_fermi_level_per_eV_per_atom": 0.72, "mean_states_per_eV_per_atom_in_ranges_from_the_fermi_level": {"−1.5 to 0 eV": 1.71, "−0.3 to 0 eV": 0.77, "0 to 0.3 eV": 0.55, "0 to 1.5 eV": 0.17}, "shares_at_the_fermi_level_percent": {"Am 5f": 63, "Se 4p": 23, "Cu 3d": 6, "Am 6d": 4, "the rest": 3}, "states_at_the_fermi_level_per_eV_per_atom_of_its_element": {"Cu 3d": 0.18, "Am 6d": 0.13, "Am 5f": 1.81, "Se 4p": 0.33}}, "structure": {"cell": {"a": 4.139, "c": 6.463}, "sites": [["Cu", "1a", 0, 0, 0], ["Am", "1b", "1/3", "2/3", 0.386], ["Se", "1a", 0, 0, 0.6297], ["Se", "1c", "2/3", "1/3", 0.1103]], "relaxed_in": "r²SCAN", "starting_structure": "a guess, made by putting other elements into another crystal's structure, with its cell estimated from like compounds, by learned potentials and a fit to DFT's volumes"}, "ground_state": {"method": "r²SCAN", "program": "our DFT code", "energy_above_hull_meV_per_atom": 50, "magnetic_order": "ferromagnetic"}, "notes_on_the_results": {"notes": ["Part of Am 6d lies far down, among the s bands, which pull its lower mark down to −13.0 eV, and can pull its centre too, which comes out at −4.34 eV, so neither is given as a value.", "Within 1.5 eV of the Fermi level the density of states, per eV and atom and averaged over about 0.1 eV, is highest (3.60) at −0.60 eV. It stays above half of that from −0.88 to −0.43 eV. Unaveraged, it is under 0.002, as in a gap or a very light band, from about +0.98 to +1.58 eV.", "The remaining notes are on the crystal's structure and ground state.", "Another structure of this formula, one built by analogy with a form of CuNpSe₂, in space group P2_1/c, lies 39 meV per atom below the crystal."]}, "run_times": {"this_property": ["Our DFT code, r²SCAN single point with density of states (4 atoms, 600 k-points, 3,240-point k-mesh for the density of states, spin-polarised): 56 s on 16 vCPUs (Intel Xeon)."]}}